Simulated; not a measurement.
{"formula": "AuHfF6", "space_group": "I4/mmm", "property": "refractive index and optical absorption", "method": {"name": "r²SCAN by independent particles, moved to HSE06's gap, without excitons, local fields, phonons or spin–orbit coupling", "program": "dft", "known_error": "We have no test on magnets, and in our tests on 54 other crystals with direct gaps over 1.2 eV, it missed the refractive index measured below the gap by 3% on average."}, "notes": ["Spin–orbit coupling, which is left out, narrows the band gap by an estimated 0.09 eV, and may move the onsets by as much.", "The onsets share the error of HSE06's gap. We have no test on such magnets, and in our tests on 44 magnetic insulators of 3d metals HSE06 missed the measured gap by 0.7 eV on average.", "Coordinates of k are in the reciprocal axes of the conventional cell.", "The remaining notes are on the crystal's structure and ground state.", "r²SCAN can choose the wrong magnetic order, or give one to a crystal that really has none."], "caution": "Some of these results are doubtful; see the notes after them.", "values": {"refractive_index_at_long_wavelengths": 1.53, "electronic_permittivity": 2.34, "refractive_index_at_589_nm": 1.61, "refractive_index_at_589_nm_by_polarisation": {"across c": 1.66, "along c": 1.5}, "birefringence_at_long_wavelengths": 0.063, "birefringence_at_589_nm": 0.161, "abbe_number": null, "onset_of_direct_absorption_at_1_per_μm_eV": 2.54, "onset_above_band_gap_eV": 0.29, "onset_of_direct_absorption_at_10_per_μm_eV": 2.67, "direct_absorption_at_589_nm_per_μm": 0, "efficiency_of_an_ideal_solar_cell_0.5_μm_thick_by_direct_absorption_percent": 7.8}, "structure": {"cell": {"a": 6.139, "c": 8.225}, "sites": [["Au", "2a", 0, 0, 0], ["Hf", "2b", 0, 0, 0.5], ["F", "4e", 0, 0, 0.2532], ["F", "8h", 0.2714, 0.2714, 0]], "relaxed_in": "r²SCAN", "starting_structure": "a calculated one from the Alexandria database"}, "ground_state": {"method": "r²SCAN", "program": "dft", "energy_above_hull_meV_per_atom": 157, "magnetic_order": "ferromagnetic", "kind_of_order_is_decided_in_this_method": false}, "notes_on_the_results": {"notes": ["Every transition is moved up by 1.75 eV, which makes the least direct gap 2.53 eV, as in HSE06. The band gap in HSE06 is 2.25 eV, and without phonons nothing is absorbed between the two.", "The transition across r²SCAN's least direct gap, at a point near k = (0.48, 0, 0), is forbidden or nearly so: its Kane energy 2|p|²/m is under 0.01 eV. No transition at that point up to 3.0 eV higher has a mean Kane energy of 1 eV.", "Some polarisation reaches 1 per μm at 2.53 eV, but from 3.11 to 5.24 eV none does, and only at 5.35 eV do they all. By axis, it is first reached at 2.53 eV across c and 5.35 eV along c. In between, the strongest absorption falls back to 0.00 per μm, at 3.26 eV.", "Up to 10 eV, the mean ε₂, smoothed by 0.1 eV, has peaks of 1.7 at 2.8 eV, 0.75 at 6.2 eV, 1.2 at 7.4 eV and 2.3 at 9.4 eV.", "The mean index rises by 0.3058 from 656 to 486 nm, for an Abbe number of 2.0, which doesn't count, since the crystal absorbs at or near those wavelengths.", "Sunlight (AM1.5G) offers 9.8 mA/cm² above the band gap of 2.25 eV, of which a film 500 nm thick on a mirror, with no reflection at its front, absorbs 4.4 by direct transitions. With only the radiative loss of a perfect absorber with that gap, a film's efficiency would be 7.8%. That is as uncertain as the absorption near the edge.", "The shift exceeds the gap that it corrects, so the strength of the absorption near the edge is uncertain. Where that absorption is strong, the index is uncertain too, even at long wavelengths. In a magnet one shift for all transitions is crude, and those within an ion's own shell, which colour many such crystals, are missing. If p, d or f levels of Au form a band edge, spin–orbit coupling mixes them, which can brighten a weak or forbidden transition, though not one that parity forbids, and can shrink the spread between polarisations.", "A weaker band lies below the main absorption, and the onset at 1 per μm may be either's.", "The remaining notes are on the crystal's structure and ground state.", "The crystal's relaxation began in space group Fm-3m with 8 atoms in the primitive cell, and didn't keep that symmetry.", "The magnetic order is undecided, since the lowest states are too close to rank with confidence.", "Without a U, the gap in r²SCAN of a compound with moments on an open d shell can be several times too narrow."]}, "run_times": {"this_property": ["HSE06 single point with band energies (8 atoms, 75 k-points, bands at 5 k-points, spin-polarised): 16 s on 16 vCPUs (AMD EPYC).", "r²SCAN single point with independent-particle optics (8 atoms, 7×7×7 k-mesh, 80 bands, k·p interpolation between the k-points, spin-polarised): 65 s on 4 vCPUs (AMD EPYC).", "r²SCAN single point with independent-particle optics (8 atoms, 7×7×7 k-mesh, 1 k-point for the optics, 17 empty bands, spin-polarised): 32 s on 4 vCPUs (AMD EPYC).", "Together these used 11 vCPU-minutes."]}}